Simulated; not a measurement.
{"formula": "Ba2Pd3SnSb4", "space_group": "P-4m2", "property": "electric field gradients and quadrupole couplings", "method": {"name": "r²SCAN+rVV10", "program": "our DFT code", "known_error": "In our tests on 74 crystals, 83 quadrupole couplings of various elements lay typically 10% from the measured ones, and within 25% four times in five, though small ones can be far off."}, "notes": ["The gradients are for atoms at rest. Vzz is the tensor's principal value of largest size. A coupling is the size of eQVzz/h, for the isotope's tabulated quadrupole moment Q (Stone, IAEA, INDC(NDS)-0833, 2021). A site's number counts its element's sites in the structure's order.", "Spin–orbit coupling is left out, which can move the gradients at and beside Sn and Sb. In our tests it moved some heavy elements' by next to nothing, and Bi's in Bi₂Se₃ by over half."], "caution": "Some of these results are doubtful; see the notes after them.", "values": {"sites": {"Ba": {"Vzz_1e21_V_per_m2": -2.5, "asymmetry": 0.44, "isotope": "137Ba", "quadrupole_coupling_size_MHz": 14.2, "highest_NQR_line_MHz": 7.34}, "Pd1": {"Vzz_1e21_V_per_m2": -3.03, "asymmetry": 0.0, "isotope": "105Pd", "quadrupole_coupling_size_MHz": 48.3, "highest_NQR_line_MHz": 14.5}, "Pd2": {"Vzz_1e21_V_per_m2": 1.22, "asymmetry": 0.83, "isotope": "105Pd", "quadrupole_coupling_size_MHz": 19.5, "highest_NQR_line_MHz": 5.32}, "Sn": {"Vzz_1e21_V_per_m2": -14.9, "asymmetry": 0.0}, "Sb1": {"Vzz_1e21_V_per_m2": -20.6, "asymmetry": 0.0, "Vzz_axis": "along c", "isotope": "121Sb", "quadrupole_coupling_size_MHz": 270, "highest_NQR_line_MHz": 81.0}, "Sb2": {"Vzz_1e21_V_per_m2": -25.2, "asymmetry": 0.0, "Vzz_axis": "along c", "isotope": "121Sb", "quadrupole_coupling_size_MHz": 331, "highest_NQR_line_MHz": 99.3}, "Sb3": {"Vzz_1e21_V_per_m2": 20.3, "asymmetry": 0.54, "Vzz_axis": "at right angles to c", "isotope": "121Sb", "quadrupole_coupling_size_MHz": 266, "highest_NQR_line_MHz": 76.0}}}, "structure": {"cell": {"a": 4.859, "c": 10.897}, "sites": [["Ba", "2g", 0, 0.5, 0.257], ["Pd", "1a", 0, 0, 0], ["Pd", "2g", 0, 0.5, 0.6121], ["Sn", "1b", 0.5, 0.5, 0], ["Sb", "1c", 0.5, 0.5, 0.5], ["Sb", "1d", 0, 0, 0.5], ["Sb", "2g", 0, 0.5, 0.8574]], "relaxed_in": "r²SCAN+rVV10", "starting_structure": "a calculated one from the Alexandria database"}, "ground_state": {"method": "r²SCAN+rVV10", "program": "our DFT code", "energy_above_hull_meV_per_atom": 84, "magnetic_order": "none"}, "notes_on_the_results": {"notes": ["By Löwdin's projections, Sb1's p orbital along the axis of Vzz holds 1.27 electrons, and the two across it 1.06 each on average; Sb2's p orbital along the axis of Vzz holds 1.29 electrons, and the two across it 1.04 each on average; Sb3's p orbital along the axis of Vzz holds 0.99 electrons, and the two across it 1.25 each on average. These counts move charge from anions to cations, so they compare only between sites with like neighbours, and to about 0.03 electron. In our tests such counts followed large changes of a gradient, but not always those of about 10%.", "The gradient at Pd1 and Pd2 is what is left of large parts that cancel. In our repeats of gradients over 0.3 × 10²¹ V/m² that passed our other checks, our DFT code's and VASP's sizes differed by over a quarter at 3 of 36 sites of Pd and 12 of 55 of Pt.", "At Ba, Pd1, Pd2 and Sn, a coarser mesh of k-points may change the gradient by up to a quarter, or by 0.04 × 10²¹ V/m² where it is small.", "Where the asymmetry is near 1, Vzz's sign and axis say little."]}, "run_times": {"this_property": ["Our DFT code, r²SCAN+rVV10 single point with electric field gradients, 2 runs (10 atoms): 17 s (726 k-points) and 26 s (1,568 k-points) on 16 vCPUs (AMD EPYC).", "Our DFT code, r²SCAN+rVV10 single point (10 atoms, 384 k-points): 2.3 min on 4 vCPUs (Intel Xeon).", "Together these used 21 vCPU-minutes."]}}